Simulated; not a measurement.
{"formula": "KMoO3F", "space_group": "P2_1/m", "property": "electric field gradients and quadrupole couplings", "method": {"name": "r²SCAN", "program": "our DFT code", "known_error": "In our tests on 74 crystals, 83 quadrupole couplings of various elements lay typically 10% from the measured ones, and within 25% four times in five, though small ones can be far off."}, "notes": ["The gradients are for atoms at rest. Vzz is the tensor's principal value of largest size. A coupling is the size of eQVzz/h, for the isotope's tabulated quadrupole moment Q (Stone, IAEA, INDC(NDS)-0833, 2021). A site's number counts its element's sites in the structure's order.", "The remaining notes are on the crystal's structure and ground state.", "In a wide-gap oxide of Ti, V, Nb, Ta, Mo or W, the gap in r²SCAN is typically 0 to 15% below the measured edge of absorption, by our tests."], "caution": "Some of these results are doubtful; see the notes after them.", "values": {"sites": {"K": {"Vzz_1e21_V_per_m2": -1.3, "asymmetry": 0.4, "Vzz_axis": "towards a neighbouring O", "isotope": "39K", "quadrupole_coupling_size_MHz": 1.9, "highest_NQR_line_MHz": 0.975}, "Mo": {"Vzz_1e21_V_per_m2": -11.6, "asymmetry": 0.43, "isotope": "95Mo", "quadrupole_coupling_size_MHz": 6.17, "highest_NQR_line_MHz": 1.79}, "O1": {"Vzz_1e21_V_per_m2": 5.34, "asymmetry": 0.52, "isotope": "17O", "quadrupole_coupling_size_MHz": 3.31, "highest_NQR_line_MHz": 0.947}, "O2": {"Vzz_1e21_V_per_m2": 6.87, "asymmetry": 0.96, "isotope": "17O", "quadrupole_coupling_size_MHz": 4.25, "highest_NQR_line_MHz": 1.13}, "O3": {"Vzz_1e21_V_per_m2": 4.67, "asymmetry": 0.44, "isotope": "17O", "quadrupole_coupling_size_MHz": 2.89, "highest_NQR_line_MHz": 0.836}, "F": {"Vzz_1e21_V_per_m2": 6.0, "asymmetry": 0.01}}}, "structure": {"cell": {"a": 6.854, "b": 3.733, "c": 7.761, "beta": 106.29}, "sites": [["K", "2e", 0.084, 0.25, 0.242], ["Mo", "2e", 0.3993, 0.25, 0.8091], ["O", "2e", 0.2121, 0.25, 0.6103], ["O", "2e", 0.5843, 0.25, 0.1135], ["O", "2e", 0.6174, 0.25, 0.7421], ["F", "2e", 0.1685, 0.25, 0.9363]], "relaxed_in": "r²SCAN", "starting_structure": "a guess, made by putting other elements into another crystal's structure, and relaxing or resizing it with learned potentials"}, "ground_state": {"method": "r²SCAN", "program": "our DFT code", "energy_above_hull_meV_per_atom": 6, "magnetic_order": "none"}, "repeats": [{"of": "a calculation of field gradients", "report": ["Electric field gradients at K, by VASP in r²SCAN, for the crystal at rest. Vzz is the tensor's principal value of largest size, in 10²¹ V/m², and η its asymmetry. C_Q is the size of eQVzz/h, for ³⁹K, which has spin 3/2 and Q = +60.3 mb. Every atom is held where it was in our DFT code's calculation of the field gradients.", "K: Vzz = −1.27 towards a neighbouring O and η = 0.41, so ³⁹K has C_Q = 1.85 MHz and its NQR line at 0.948 MHz.", "Vzz at other sites: Mo −11.2, O1 +5.55, O2 +6.91 (with η = 0.96, so of unsure sign), O3 +4.84, F +6.13.", "In our tests in r²SCAN, gradients of over 10²¹ V/m² differed between the two codes by 2.5% in the median, and by 14% or more at one site in ten.", "The number of sites follows from the structure, which the repeat holds, so it isn't checked."]}], "notes_on_the_results": {"notes": ["Where the asymmetry is near 1, Vzz's sign and axis say little."]}, "run_times": {"this_property": ["Our DFT code, r²SCAN single point with electric field gradients (12 atoms, 200 k-points): 22 s on 4 vCPUs (Intel Xeon)."]}}